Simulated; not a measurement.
{"formula": "C9H10ClNO3", "space_group": "Cc", "property": "refractive index and optical absorption", "method": {"name": "r²SCAN+rVV10 by independent particles, moved to HSE06's gap, without excitons, local fields, phonons or spin–orbit coupling", "program": "dft", "known_error": "In our tests on three crystals of molecules or rare-gas atoms the refractive index was 6 to 9% too high, partly because their relaxed cells are denser than the measured ones."}, "notes": ["Local fields, which are strong in a molecule or a molecular ion, would lower the index most along its bonds, and can halve the birefringence, though they hardly changed a carbonate's.", "The onsets rest on HSE06's gap, which is too narrow in such crystals, and leave out excitons, which lower a real edge and so take back much of that error, or reverse it. In our two tests, that gap lay 0.3 and 0.4 eV above the measured edge of absorption.", "Coordinates of k are in the reciprocal axes of the conventional cell.", "The remaining notes are on the crystal's structure and ground state.", "In a crystal of molecules, the gap in r²SCAN+rVV10 was typically 35 to 45% narrower than by G₀W₀ in our tests."], "structure": {"cell": {"a": 5.436, "b": 29.472, "c": 5.846, "beta": 108.9}, "sites": [["C", "4a", 0, 0.0523, 0], ["C", "4a", 0.0461, 0.1485, 0.1723], ["C", "4a", 0.0446, 0.1712, 0.9628], ["C", "4a", 0.1334, 0.0638, 0.27], ["C", "4a", 0.1876, 0.305, 0.6909], ["C", "4a", 0.188, 0.2821, 0.4827], ["C", "4a", 0.2451, 0.1123, 0.2752], ["C", "4a", 0.3658, 0.3394, 0.7858], ["C", "4a", 0.3664, 0.2942, 0.3689], ["H", "4a", 0.0297, 0.0594, 0.561], ["H", "4a", 0.049, 0.2961, 0.7815], ["H", "4a", 0.0495, 0.2551, 0.4082], ["H", "4a", 0.1447, 0.4588, 0.25], ["H", "4a", 0.1486, 0.4502, 0.547], ["H", "4a", 0.1834, 0.1619, 0.8732], ["H", "4a", 0.2763, 0.0039, 0.367], ["H", "4a", 0.3868, 0.1113, 0.1792], ["H", "4a", 0.3667, 0.3565, 0.9499], ["H", "4a", 0.3652, 0.277, 0.2045], ["O", "4a", 0.1381, 0.0496, 0.8663], ["O", "4a", 0.3463, 0.0347, 0.368], ["O", "4a", 0.4473, 0.4402, 0.8838], ["N", "4a", 0.2463, 0.4537, 0.4274], ["Cl", "4a", 0.4301, 0.1262, 0.584]], "relaxed_in": "r²SCAN+rVV10", "starting_structure": "a measured one from the Crystallography Open Database"}, "values": {"refractive_index_at_long_wavelengths": 1.74, "electronic_permittivity": 3.01, "refractive_index_at_589_nm": 1.77, "refractive_index_at_589_nm_by_polarisation": {"along b": 1.7, "at 52° from a": 1.77, "at 33° from c": 1.84}, "birefringence_at_long_wavelengths": 0.123, "birefringence_at_589_nm": 0.132, "abbe_number": 30, "onset_of_direct_absorption_at_1_per_μm_eV": 5.09, "onset_above_band_gap_eV": 0.09, "onset_of_direct_absorption_at_10_per_μm_eV": 5.14, "direct_absorption_at_589_nm_per_μm": 0, "efficiency_of_an_ideal_solar_cell_0.5_μm_thick_by_direct_absorption_percent": 0.0}, "ground_state": {"method": "r²SCAN+rVV10", "program": "dft", "energy_above_hull_meV_per_atom": 227, "magnetic_order": "none"}, "notes_on_the_results": {"notes": ["Every transition is moved up by 0.85 eV, which makes the least direct gap 5.09 eV, as in HSE06. The band gap in HSE06 is 5.00 eV, and without phonons nothing is absorbed between the two.", "The transition across r²SCAN+rVV10's least direct gap, at a point near k = (0.43, 0.05, −0.43), is weak: its Kane energy 2|p|²/m is 0.59 eV, as a mean over polarisations. The first transition at that point whose mean Kane energy is 1 eV or more lies 0.66 eV higher. But absorption is strong just above that gap, so the transition across the least direct gap doesn't describe the edge.", "The polarisations' onsets lie close together: their spread, from where one reaches 1 per μm to where all do, is 0.06 eV.", "Up to 12 eV, the mean ε₂, smoothed by 0.1 eV, has a peak of 4.2 at 6.1 eV.", "The remaining notes are on the crystal's structure and ground state.", "Its volume ends 6% smaller than in the measured structure from which it began. The calculation leaves out thermal and zero-point expansion."]}, "run_times": {"this_property": ["HSE06 single point with band energies (48 atoms, 15 k-points, bands at 6 k-points): 37 s on 16 vCPUs (AMD EPYC).", "r²SCAN+rVV10 single point with independent-particle optics (48 atoms, 40 k-points, 20-point k-mesh for the optics, 187 bands, k·p interpolation between the k-points): 35 s on 16 vCPUs (AMD EPYC).", "r²SCAN+rVV10 single point with independent-particle optics (48 atoms, 40 k-points, 1 k-point for the optics, 71 empty bands): 36 s on 16 vCPUs (AMD EPYC).", "Together these used 29 vCPU-minutes."]}}